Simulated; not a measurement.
{"formula": "Nd2O2Te", "space_group": "I4/mmm", "property": "phonon spectrum", "method": {"name": "harmonic phonons by finite displacements in r²SCAN", "program": "Our DFT code for the forces and phonopy 4.13 for the interpolation, with our own scripts for the force constants and sums", "known_error": "In our tests of r²SCAN on insulators without moments, the highest optical frequency at Γ, without any longitudinal shift, was typically 1.3% from the measured one (91 crystals) and the entropy at 298 K 1.2% (62), with nine in ten within about 6 and 4%, but one soft polar mode was 30% too low."}, "notes": ["The force constants are from frozen waves at 10 distinct wavevectors, on a superlattice that is at least 11 Å across.", "The LO–TO splitting is from Born charges and ε∞ found by perturbation theory in our DFT code with r²SCAN.", "The optical frequencies at Γ are without the shift of the longitudinal modes.", "The sums over the modes are given whether or not the crystal survives to each temperature, and leave out anharmonicity and thermal expansion.", "The sums also lack the part of the 4f electrons that are held in the core.", "An instability between the calculated wavevectors could be missed, as could a weak one to a uniform strain.", "The Debye temperature is that of a Debye spectrum with the same mean frequency, and can lie far from the usual one, which rests on the sound waves.", "The dispersion's lines are in the reciprocal axes of the conventional cell, and run from Γ up to the wave that doubles the primitive cell. A point with * is interpolated, which is least sure for the lowest branches, and can make a real mode imaginary. At ζ = 0 the longitudinal modes have their shift for that direction.", "Wavevectors q are in the reciprocal axes of the conventional cell.", "Our tests of these vibrations against measurement had no crystal with a partly filled 4f shell in the core.", "The values leave out spin–orbit coupling.", "The remaining notes are on the crystal's structure and ground state.", "Nd is calculated as trivalent, with its 4f electrons held in the core, so their moment and levels are left out. Its PAW file is pslibrary's, regenerated with an added f projector that was set by agreement with VASP.", "The gap in r²SCAN is typically 20 to 30% too narrow, by our tests.", "With spin–orbit coupling a gap in r²SCAN is usually too narrow, so it needn't be nearer the real one than the gap without.", "The ground state's values with spin–orbit coupling are our DFT code's without it, plus the changes that VASP finds in r²SCAN, since our DFT code can't add it with our PAW files that hold 4f electrons in the core."], "caution": "The crystal's structure or ground state is in some doubt; see the notes after the results.", "values": {"has_imaginary_modes": false, "highest_frequency_cm-1": 558, "optical_frequencies_at_gamma_cm-1": [69, 69, 99, 123, 123, 195, 348, 348, 349, 431, 479, 479], "highest_longitudinal_frequency_at_gamma_cm-1": 537, "frequencies_at_zone_boundary_cm-1": {"q = (0, 0, 1)": [34, 34, 59, 59, 89, 100, 123, 123, 188, 349, 351, 351, 479, 479, 537], "q = (1/2, 0, 1/2)": [37, 85, 91, 92, 101, 103, 107, 183, 198, 355, 365, 419, 421, 483, 495], "q = (1/2, 1/2, 0)": [84, 91, 94, 112, 117, 123, 139, 201, 205, 317, 321, 326, 326, 548, 558]}, "dispersion_cm-1": {"(ζ, 0, 0)": {"ζ = 0": [0, 0, 0, 69, 95, 99, 123, 123, 195, 348, 349, 431, 471, 479, 479], "ζ = 1/4*": [42, 45, 74, 84, 96, 111, 118, 154, 187, 344, 371, 395, 465, 479, 497], "ζ = 1/2": [37, 82, 88, 95, 101, 103, 109, 181, 199, 360, 361, 420, 420, 487, 491], "ζ = 3/4*": [54, 68, 72, 75, 92, 94, 117, 170, 179, 347, 368, 432, 440, 463, 496], "ζ = 1": [34, 34, 59, 59, 89, 100, 123, 123, 188, 349, 351, 351, 479, 479, 537]}, "(ζ, ζ, 0)": {"ζ = 0": [0, 0, 0, 69, 95, 99, 123, 123, 195, 348, 349, 431, 471, 479, 479], "ζ = 1/8*": [28, 42, 60, 74, 97, 106, 126, 137, 189, 338, 352, 410, 463, 486, 498], "ζ = 1/4": [58, 77, 84, 86, 93, 122, 130, 167, 191, 325, 346, 375, 416, 519, 525], "ζ = 3/8*": [84, 90, 93, 95, 102, 130, 131, 194, 200, 318, 334, 339, 356, 542, 547], "ζ = 1/2": [84, 91, 94, 112, 117, 123, 139, 201, 205, 317, 321, 326, 326, 548, 558]}, "(0, 0, ζ)": {"ζ = 0": [0, 0, 0, 69, 69, 123, 123, 127, 195, 348, 348, 349, 479, 479, 537], "ζ = 1/4*": [11, 11, 26, 67, 67, 123, 123, 125, 194, 348, 348, 349, 479, 479, 537], "ζ = 1/2": [22, 22, 52, 65, 65, 120, 123, 123, 192, 349, 349, 349, 479, 479, 537], "ζ = 3/4*": [30, 30, 61, 61, 74, 110, 123, 123, 189, 349, 350, 350, 479, 479, 537], "ζ = 1": [34, 34, 59, 59, 89, 100, 123, 123, 188, 349, 351, 351, 479, 479, 537]}}, "density_of_states": {"bin_width_cm-1": 40, "percent_of_modes": [1, 12, 27, 8, 11, 1, 0, 0, 13, 7, 4, 4, 7, 5]}, "mean_frequency_cm-1": 234, "mean_frequency_by_element_cm-1": {"Nd": 136, "O": 407, "Te": 83}, "debye_temperature_of_the_mean_frequency_K": 448, "widest_gap_cm-1": 112, "branch_groups": [{"branches": 9, "range_cm-1": [0, 205], "kinetic_energy_percent": {"Nd": 65, "Te": 33}}, {"branches": 6, "range_cm-1": [317, 558], "kinetic_energy_percent": {"O": 97}}], "zero_point_energy_meV_per_atom": 43.5, "vibrational_free_energy_meV_per_atom": {"50 K": 43, "100 K": 39, "200 K": 21, "298 K": -6, "600 K": -129, "1000 K": -349}, "vibrational_entropy_J_per_K_mol_atoms": {"50 K": 4.0, "100 K": 11.1, "200 K": 22.2, "298 K": 30.4, "600 K": 46.6, "1000 K": 59.0}, "isochoric_heat_capacity_J_per_K_mol_atoms": {"50 K": 7.3, "100 K": 13.1, "200 K": 19.1, "298 K": 21.7, "600 K": 24.0, "1000 K": 24.6}, "isochoric_specific_heat_at_298_K_J_per_g_K": 0.243, "mean_on_site_force_constant_N_per_m": {"Nd": 195, "O": 165, "Te": 57}, "rms_displacement_along_one_axis_at_298_K_Å": {"Nd": 0.075, "O": 0.082, "Te": 0.104}, "rms_displacement_along_one_axis_at_0_K_Å": {"Nd": 0.033, "O": 0.054, "Te": 0.042}, "rms_displacement_by_axis_at_298_K_Å": {"Nd": {"c": 0.078, "perpendicular to c": 0.074}, "O": {"c": 0.093, "perpendicular to c": 0.076}, "Te": {"c": 0.096, "perpendicular to c": 0.108}}}, "structure": {"cell": {"a": 4.061, "c": 12.943}, "sites": [["Nd", "4e", 0, 0, 0.34], ["O", "4d", 0, 0.5, 0.25], ["Te", "2a", 0, 0, 0]], "relaxed_in": "r²SCAN", "starting_structure": "a measured one from the Crystallography Open Database"}, "ground_state": {"method": "r²SCAN", "program": "our DFT code", "energy_above_hull_meV_per_atom": 0, "magnetic_order_without_4f_moments": "none"}, "notes_on_the_results": {"notes": ["The zone's boundary is listed only where a wave doubles the cell. The softest mode there has 91% of its kinetic energy on Nd, and moves the atoms mostly perpendicular to c.", "The remaining notes are on the crystal's structure and ground state.", "The ground state's band edges weren't searched for again with spin–orbit coupling, so its gap with that may be too wide."]}, "run_times": {"this_property": ["Our DFT code, r²SCAN single point, 18 runs: from 12 s (5 atoms, 256 k-points) to 67 s (10 atoms, 128 k-points) on 4 vCPUs (AMD EPYC), summing to 13 min.", "Our DFT code, r²SCAN single point, 18 runs (20 atoms, 64 k-points): 19 to 42 s each on 16 vCPUs (AMD EPYC), summing to 9.2 min.", "Our DFT code, r²SCAN DFPT permittivity and Born charges with their ground state (5 atoms, 147 k-points, 256-point k-mesh for the field's response in a reduced basis, 1,872-point k-mesh for the sum of the electric susceptibility): 2.6 min on 4 vCPUs (AMD EPYC).", "phonopy, phonon spectrum and thermal properties from given force constants (5 atoms): 2 s on 4 vCPUs (Intel Xeon).", "phonopy, phonon density of states from given force constants (5 atoms): 2 s on 4 vCPUs (Intel Xeon).", "phonopy, phonon dispersion from given force constants (5 atoms): 1 s on 4 vCPUs (Intel Xeon).", "Together these used 3.5 vCPU-hours."]}}